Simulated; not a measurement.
{"formula": "Ba2AlSbAs", "space_group": "P2_1/m", "property": "relaxed structure and formation energy", "method": {"name": "r²SCAN+rVV10", "program": "dft"}, "notes": ["The values with spin–orbit coupling rest on a further run, with no atom moved. All the others leave it out.", "The hull is built from a list of measured and predicted phases of these elements, in the same method. Most of those were relaxed by a learned potential and then loosely by DFT, which in a few left the potential's cell as it was.", "The states at the Fermi level are averaged over about 0.1 eV.", "A label such as Ba1 counts that element's sites, in the structure's order.", "The formation energy is relative to bcc Ba, fcc Al, rhombohedral Sb and grey As.", "Our list of phases has no other structure of this formula, so none was compared."], "structure": {"cell": {"a": 7.723, "b": 4.564, "c": 10.414, "beta": 107.51}, "sites": [["Ba", "2e", 0.2067, 0.25, 0.3997], ["Ba", "2e", 0.2468, 0.25, 0.9775], ["Al", "2e", 0.5151, 0.25, 0.7372], ["Sb", "2e", 0.6823, 0.25, 0.298], ["As", "2e", 0.8335, 0.25, 0.8258]], "relaxed_in": "r²SCAN+rVV10", "before_relaxation": {"source": "a calculated one from the Alexandria database", "space_group": "P2_1/m", "cell": {"a": 7.833, "b": 4.692, "c": 10.407, "beta": 107.24}, "sites": [["Ba", "2e", 0.2112, 0.25, 0.4005], ["Ba", "2e", 0.2461, 0.25, 0.9782], ["Al", "2e", 0.5152, 0.25, 0.7413], ["Sb", "2e", 0.6747, 0.25, 0.2986], ["As", "2e", 0.8335, 0.25, 0.8242]]}}, "values": {"formation_energy_eV_per_atom": -1.016, "energy_above_hull_meV_per_atom": 121, "cohesive_energy_eV_per_atom": 3.83, "band_gap_eV": 0.0, "states_at_fermi_level_per_eV_per_atom": 0.36, "unenhanced_sommerfeld_coefficient_mJ_per_K2_per_mol_of_atoms": 0.85, "density_g_per_cm3": 4.73, "volume_Å3_per_atom": 35.01, "magnetic_order": "none", "formation_energy_with_spin_orbit_eV_per_atom": -1.017, "band_gap_with_spin_orbit_eV": 0.0, "states_at_fermi_level_with_spin_orbit_per_eV_per_atom": 0.36, "dimensions_of_bonding": 3, "is_polar": false, "nearest_neighbours_Å": {"Al–As": 2.35, "Al–Sb": 2.71, "Ba–As": 3.11}, "neighbours": {"Ba1": "2 As at 3.22 Å (90° apart), 3 Al (1 at 3.60 and 2 at 3.70 Å) and 3 Sb (2 at 3.77 and 1 at 3.87 Å) [1 more Sb at 4.12 Å]", "Ba2": "3 As (1 at 3.11 and 2 at 3.25 Å), 3 Al (1 at 3.70 and 2 at 3.76 Å) and 2 Sb at 3.83 Å [1 more Sb at 3.96 Å]", "Al": "1 As at 2.35 Å and 2 Sb at 2.71 Å", "Sb": "2 Al at 2.71 Å (115° apart) and 6 Ba at 3.77 to 3.96 Å [1 more Ba at 4.12 Å]", "As": "1 Al at 2.35 Å and 5 Ba (1 at 3.11, 2 at 3.22 and 2 at 3.25 Å) [AsAlBa₅ octahedron, angles 82 to 103°]"}, "lowest_mixture_of_other_formulas": [{"formula": "Ba3Al2As4", "space_group": "Pnma", "share_of_atoms": 0.45, "formation_energy_eV_per_atom": -1.187, "structure_is_from": "the Materials Project"}, {"formula": "Ba14AlSb11", "space_group": "I4_1/acd", "share_of_atoms": 0.433, "formation_energy_eV_per_atom": -1.291, "structure_is_from": "the Materials Project"}, {"formula": "Al", "share_of_atoms": 0.078}, {"formula": "Ba3AlSb3", "space_group": "Cmce", "share_of_atoms": 0.039, "formation_energy_eV_per_atom": -1.136, "structure_is_from": "the Materials Project"}], "energy_above_that_mixture_meV_per_atom": 121}, "notes_on_the_results": {"notes": ["DFT reaches this structure both by itself and after a learned potential has taken the relaxation's first steps. No distortion of lower symmetry was looked for, except any that an order of spins or orbitals brings, so the crystal may be unstable against one.", "Through its 2 As, Ba1 shares an edge with 1 Ba, and corners with 6 Ba (Ba–As–Ba 90 to 164°). Through its 3 As, Ba2 shares edges with 3 Ba, and corners with 6 Ba (Ba–As–Ba 89 to 164°). That count leaves out Al and Sb.", "No moments survive from a start with parallel spins. The first, coarse run had moments, which died in the relaxation."], "on_the_method": {"known_error": "On compounds with a large volume per atom in our tests, it missed measured formation enthalpies by 0.06 eV per atom and volumes by 1.7% on average. Its competing phases and elements may have used any of our builds. Put on one zero, their energies agreed within 0.13 meV per atom in nine of ten, but about one magnetic run in fifty ended in another state."}}, "run_times": {"relaxation_and_ground_state": ["The learned potential PET-MAD, first guess at the structure, which DFT may not use (10 atoms): 11 s on 4 vCPUs (Intel Xeon).", "r²SCAN+rVV10 single point, 3 runs (10 atoms): from 20 s (96 k-points, light settings) to 35 s (30 k-points, spin-polarised) on 4 vCPUs (Intel Xeon), summing to 86 s.", "r²SCAN+rVV10 single point (10 atoms, 96 k-points, spin-polarised, light settings): 10 s on 16 vCPUs (Intel Xeon).", "r²SCAN+rVV10 relaxation, 4 runs (10 atoms): from 11 s (48 k-points, 5 steps) to 64 s (96 k-points, spin-polarised, 8 steps) on 16 vCPUs, summing to 2.0 min.", "r²SCAN+rVV10 single point with band energies (10 atoms, 140 k-points, bands at 216 k-points): 14 s on 16 vCPUs (Intel Xeon).", "r²SCAN+rVV10 single point with density of states (10 atoms, 70 k-points, 560-point k-mesh for the density of states): 23 s on 16 vCPUs (Intel Xeon).", "r²SCAN+rVV10+SOC single point with density of states (10 atoms, 70 k-points, 560-point k-mesh for the density of states): 76 s on 16 vCPUs (Intel Xeon).", "Together these used 71 vCPU-minutes."]}}